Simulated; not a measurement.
{"formula": "Ca2SnSe4", "space_group": "Cmmm", "property": "effective masses", "method": {"name": "r²SCAN+rVV10 without spin–orbit coupling or phonons, as the bare bands' conductivity masses, averaged over each edge's carriers at 300 K", "program": "The DFT code and BoltzTraP2 26.3.1", "known_error": "In our tests against HSE06 with spin–orbit coupling, r²SCAN's mean masses were 8% off for the electrons of 12 semiconductors and 13% off for the holes of nine, which were mostly too light."}, "notes": ["A carrier's mass is the harmonic mean over directions.", "The distance to the next band is the least at one k-point, among the states within 0.1 eV of the edge.", "Spin–orbit coupling on its heavy atoms can change the masses markedly."], "caution": "The crystal's structure or ground state is in some doubt; see the notes after the results.", "values": {"electron_mass_mₑ": 0.3, "electron_masses_by_direction_mₑ": {"along c": 0.25, "along b": 0.3, "along a": 0.39}, "electron_density_of_states_mass_mₑ": 0.36, "effective_density_of_conduction_states_at_300_K_per_cm3": 5.4e+18, "conduction_bottom_at": "Γ", "distance_to_the_next_conduction_band_eV": 2.27, "hole_mass_mₑ": 0.59, "hole_masses_by_direction_mₑ": {"along c": 0.27, "along a": 1.2, "along b": 1.8}, "hole_density_of_states_mass_mₑ": 0.76, "effective_density_of_valence_states_at_300_K_per_cm3": 1.7e+19, "valence_top_at": "Γ", "distance_to_the_next_valence_band_eV": 0.12}, "structure": {"cell": {"a": 8.406, "b": 11.722, "c": 4.003}, "sites": [["Ca", "4e", 0.25, 0.25, 0], ["Sn", "2c", 0.5, 0, 0.5], ["Se", "4g", 0.275, 0, 0], ["Se", "4j", 0, 0.2662, 0.5]], "relaxed_in": "r²SCAN+rVV10", "starting_structure": "a calculated one, made by putting other elements into a structure from the Materials Project or the Crystallography Open Database and relaxing it with the learned potential PET-OMat"}, "ground_state": {"method": "r²SCAN+rVV10", "program": "dft", "energy_above_hull_meV_per_atom": 51, "magnetic_order": "none"}, "notes_on_the_results": {"notes": ["The remaining notes are on the crystal's structure and ground state.", "Another structure of this formula, one built by analogy with a form of Ca₂SiSe₄, in space group Pnma, lies 14 meV per atom below the crystal.", "At its size, the gap in r²SCAN+rVV10 is typically 20 to 40% too narrow, by our tests, and can be under half the real one."]}, "run_times": {"this_property": ["r²SCAN+rVV10 single point with band energies (7 atoms, 120 k-points, bands at 54 k-points): 14 s on 4 vCPUs (AMD EPYC).", "r²SCAN+rVV10 single point with band energies, 5 runs (7 atoms, 120 k-points): from 6 s (bands at 144 k-points) to 15 s (bands at 320 k-points) on 16 vCPUs, summing to 45 s.", "BoltzTraP2, band interpolation and Boltzmann transport (7 atoms, 6 bands, 597 irreducible k-points): 18 s on 4 vCPUs (AMD EPYC).", "Together these used 14 vCPU-minutes."]}}